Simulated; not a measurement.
{"formula": "Y(CN2)F", "space_group": "P2_1/m", "property": "elastic stiffness", "method": {"name": "r²SCAN, from the stresses under strains of about 1% with the atoms relaxed, at 0 K", "program": "dft", "known_error": "In our tests of r²SCAN on semiconductors and insulators without moments, the bulk modulus was typically 6% from the measured one (167 crystals), and the shear modulus 4%, mostly too high (57)."}, "notes": ["The constants are the independent ones, in Voigt's notation, with x along a and y in the plane of a and b.", "The first three moduli are a polycrystal's, as Hill's means of Reuss's and Voigt's bounds, and they give the sound speeds and the Debye temperature. The hydrostatic bulk modulus is a single crystal's, in the limit of zero pressure. The minimum conductivity is Cahill's estimate of what vibrations alone would carry in the same solid fully disordered, at high temperature, and isn't the crystal's.", "An elastically stable crystal can still have unstable vibrations.", "The remaining notes are on the crystal's structure and ground state.", "The gap in r²SCAN is typically 20 to 30% too narrow, by our tests."], "caution": "Some of these results are doubtful; see the notes after them.", "structure": {"cell": {"a": 5.421, "b": 3.504, "c": 6.452, "beta": 97.38}, "sites": [["Y", "2e", 0.1443, 0.25, 0.2687], ["C", "2e", 0.3517, 0.25, 0.8318], ["N", "2e", 0.1381, 0.25, 0.8803], ["N", "2e", 0.5595, 0.25, 0.7831], ["F", "2e", 0.8346, 0.25, 0.4867]], "relaxed_in": "r²SCAN", "starting_structure": "a calculated one from the Alexandria database"}, "values": {"bulk_modulus_GPa": 94.4, "shear_modulus_GPa": 47.5, "young_modulus_GPa": 122, "poisson_ratio": 0.28, "elastically_stable": true, "elastic_constants_GPa": {"C11": 261, "C12": 85.6, "C13": 74.7, "C22": 195, "C23": 64.3, "C33": 124, "C44": 51.5, "C55": 49.1, "C66": 46.0, "C15": -55.1, "C25": -9.1, "C35": -39.4, "C46": 5.6}, "density_g_per_cm3": 4.04, "hydrostatic_bulk_modulus_GPa": 74.4, "bulk_modulus_bounds_GPa": [74.4, 114], "shear_modulus_bounds_GPa": [42.0, 53.0], "universal_anisotropy_index": 1.8, "bulk_over_shear_modulus": 1.99, "young_moduli_along_x_y_z_GPa": [169, 141, 74.9], "linear_compressibilities_along_x_y_z_per_TPa": [3.15, 1.29, 9.02], "longitudinal_sound_speed_km_per_s": 6.25, "transverse_sound_speed_km_per_s": 3.43, "mean_sound_speed_km_per_s": 3.82, "debye_temperature_K": 495, "minimum_lattice_thermal_conductivity_W_per_m_K": 1.4}, "ground_state": {"method": "r²SCAN", "program": "dft", "energy_above_hull_meV_per_atom": 12, "magnetic_order": "none"}, "notes_on_the_results": {"notes": ["The crystal is so anisotropic that its polycrystal's bulk modulus, and what follows from that, is only a rough guide."]}, "run_times": {"this_property": ["r²SCAN relaxation in a fixed cell for the elastic constants, 9 runs (10 atoms, 150 k-points): from 6 s (2 steps) to 15 s (6 steps) on 16 vCPUs (AMD EPYC), summing to 89 s."]}}